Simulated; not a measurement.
{"formula": "SrInNbO5", "space_group": "C2/c", "property": "dielectric response", "method": {"name": "r²SCAN perturbation theory, at 0 K", "program": "dft"}, "notes": ["The indices and the reflectance, at normal incidence, hold well below the gap and above the vibrations, and the polarisability is by Clausius and Mossotti's relation. A single permittivity is a mean over directions, and the single index and the reflectance follow from the mean electronic permittivity. The principal indices are listed lowest first, and the birefringence is their spread.", "Tensors have x along a and y in the plane of a and b, and a Born tensor is that of the atom at its site's listed position, with a row for each direction of the field. An element's sites are numbered in the structure's order.", "The listed frequencies are harmonic, at Γ and transverse, with each degenerate set given once, and a negative one is imaginary. Stability away from Γ wasn't calculated.", "The remaining notes are on the crystal's structure and ground state.", "In a wide-gap oxide of Ti, V, Nb, Ta, Mo or W, the gap in r²SCAN is typically 0 to 15% below the measured edge of absorption, by our tests."], "caution": "Some of these results are doubtful; see the notes after them.", "values": {"static_permittivity": null, "electronic_permittivity": 4.26, "ionic_permittivity": null, "refractive_index": 2.06, "principal_refractive_indices": [2.028, 2.04, 2.121], "birefringence": 0.093, "reflectance_below_the_gap": 0.121, "electronic_polarisability_Å3_per_formula_unit": 14.9, "static_permittivity_tensor": null, "electronic_permittivity_tensor": [[4.13, 0, -0.07], [0, 4.16, 0], [-0.07, 0, 4.49]], "born_charges_e": [{"site": "Sr", "mean": 2.52, "tensor": [[2.55, 0, 0.29], [0, 2.64, 0], [0.31, 0, 2.37]]}, {"site": "In", "mean": 3.26, "tensor": [[3.08, 0, 0.58], [0, 3.61, 0], [-0.1, 0, 3.08]]}, {"site": "Nb", "mean": 7.41, "tensor": [[7.2, 0.22, -1.13], [0.73, 6.42, 0.08], [-0.18, 0.43, 8.6]]}, {"site": "O1", "mean": -3.16, "tensor": [[-2.01, 0, 1.98], [0, -1.68, 0], [2.1, 0, -5.79]]}, {"site": "O2", "mean": -2.42, "tensor": [[-1.78, 0.08, 0.14], [-0.18, -3.37, -0.68], [0.01, -0.84, -2.12]]}, {"site": "O3", "mean": -2.59, "tensor": [[-3.64, -0.79, -0.99], [-1.04, -2.13, -0.4], [-1.08, -0.41, -2.01]]}], "infrared_active_frequencies_cm-1": [-137, 79, 92, 109, 129, 141, 147, 171, 201, 208, 242, 271, 299, 331, 344, 367, 382, 390, 421, 455, 556, 576, 636, 736], "permittivity_that_each_adds": null, "other_optical_frequencies_cm-1": [42, 81, 89, 104, 137, 144, 170, 177, 261, 295, 336, 340, 387, 387, 456, 475, 592, 618, 620, 798, 851], "highest_polar_longitudinal_frequency_cm-1": 779}, "structure": {"cell": {"a": 7.104, "b": 9.598, "c": 7.69, "beta": 114.21}, "sites": [["Sr", "4e", 0, 0.3229, 0.25], ["In", "4e", 0, 0.6892, 0.25], ["Nb", "4a", 0, 0, 0], ["O", "4e", 0, 0.0514, 0.25], ["O", "8f", 0.0964, 0.1967, 0.5803], ["O", "8f", 0.2074, 0.4512, 0.9196]], "relaxed_in": "r²SCAN", "starting_structure": "a guess, made by putting other elements into a known structure and scaling its cell"}, "ground_state": {"method": "r²SCAN", "program": "dft", "energy_above_hull_meV_per_atom": 120, "magnetic_order": "none"}, "notes_on_the_results": {"notes": ["The static permittivity is too unsure to count as a result. A vibration at Γ is imaginary, at 137i cm⁻¹, so in r²SCAN the crystal would distort, unless zero-point motion or heat holds it. The ions' response holds only at a minimum. Moving the atoms along the vibration at 137i cm⁻¹ would lower the space group to Cc. From the electrons and the real vibrations alone, the static permittivity would be 18.0 along b, and from 20.7 to 25.3 in the plane of a and c, with a mean of 21.4. That leaves out a polar vibration that came out imaginary or at zero, so a real crystal's value may be far higher for a field along that vibration's dipole.", "The lowest optical vibration's kinetic energy is 66% Nb and 26% O, and the highest one's 99% O.", "By site, the lowest vibration's kinetic energy is 66% Nb and 16% O3.", "The structure's symmetry forbids piezoelectricity."], "on_the_method": {"known_error": "In our tests against measurements, in r²SCAN, electronic permittivities under 5, in transition metals' compounds, were typically 10% off (4 crystals)."}}, "run_times": {"this_property": ["r²SCAN DFPT Γ-point phonons, permittivity and Born charges with their ground state (16 atoms, 45 k-points, further k-points of its own for the field's response): 58 s on 16 vCPUs (Intel Xeon)."]}}